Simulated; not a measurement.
{"formula": "MgHg3Te4", "space_group": "P-43m", "property": "Seebeck coefficient against doping and temperature", "of": {"carriers": "holes"}, "method": {"name": "Boltzmann equation at a constant relaxation time, on HSE06's bands with spin–orbit coupling, as our own script fitted them to its levels and r²SCAN's", "program": "The DFT code and BoltzTraP2 26.3.1", "known_error": "In our tests on 16 doped crystals with gaps under 1 eV in r²SCAN, it missed 66 measured coefficients by 20 μV/K in the median, and nine in ten by under 70."}, "notes": ["BoltzTraP2 interpolated the bands from 55 k-points that symmetry leaves distinct, and misses further points near the edges by about 2 meV.", "The undoped values hang on the gap, and the coefficient above all on the assumption that electrons and holes have the same relaxation time. At 300 and 600 K they hold only for a perfect crystal, since a real one's defects can outnumber so few carriers. At 300 K the coefficient can be tens of μV/K off, since the sums count no state over 18 kT from the Fermi level.", "Each mass is that of one parabolic band with as many holes and the same conductivity or Seebeck coefficient. Those are of the holes alone, and count the undoped crystal's own among them.", "While one sign of carrier conducts, the coefficient depends on how the relaxation time changes with energy, and not on its length. The second set of values has scattering in proportion to the density of states, which in doped crystals missed measurements by more, nearly always falling short, and sometimes had the wrong sign.", "Doping only moves the Fermi level in the static crystal's bands, which is crude at 10²¹ per cm³. Phonon drag and polarons are left out, and whether the crystal can be so doped or so heated isn't calculated.", "The remaining notes are on the crystal's structure and ground state.", "The ground state's two gaps alone don't show whether spin–orbit coupling has inverted the bands.", "With spin–orbit coupling a gap in r²SCAN+rVV10 is usually too narrow, unless the bands are inverted, so it needn't be nearer the real one than the gap without."], "caution": "Some of these results are doubtful; see the notes after them.", "structure": {"cell": {"a": 6.504}, "sites": [["Mg", "1a", 0, 0, 0], ["Hg", "3c", 0, 0.5, 0.5], ["Te", "4e", 0.2473, 0.2473, 0.2473]], "relaxed_in": "r²SCAN+rVV10", "starting_structure": "a calculated one, made by putting other elements into a structure from the Materials Project or the Crystallography Open Database and relaxing it with the learned potential PET-OMat"}, "values": {"net_doping_per_cm3": [1e+18, 1e+19, 1e+20, 1e+21], "seebeck_coefficient_microvolt_per_K": {"300 K": [456, 262, 99, 28], "600 K": [506, 353, 170, 59], "900 K": [-14, 384, 222, 87]}, "seebeck_coefficient_with_scattering_by_density_of_states_microvolt_per_K": {"300 K": [404, 213, 64, 7], "600 K": [-212, 279, 120, 19], "900 K": [-289, -122, 152, 33]}, "conductivity_over_relaxation_time_1e18_per_ohm_m_s": {"300 K": [0.056, 0.56, 5.3, 41], "600 K": [0.055, 0.53, 5.1, 41], "900 K": [0.17, 0.51, 4.8, 40]}, "undoped_seebeck_coefficient_microvolt_per_K": {"300 K": -626, "600 K": -302, "900 K": -197}, "undoped_seebeck_coefficient_with_scattering_by_density_of_states_microvolt_per_K": {"300 K": -765, "600 K": -368, "900 K": -240}, "undoped_conductivity_over_relaxation_time_1e18_per_ohm_m_s": {"300 K": 0.00012, "600 K": 0.031, "900 K": 0.24}, "undoped_carriers_of_each_sign_per_cm3": {"300 K": 220000000000000.0, "600 K": 6.8e+16, "900 K": 6.3e+17}, "fermi_level_below_the_valence_band_top_eV": {"300 K": [-0.07, -0.01, 0.09, 0.4], "600 K": [-0.2, -0.08, 0.07, 0.39], "900 K": [-0.33, -0.17, 0.03, 0.37]}, "conductivity_mass_in_electron_masses": {"300 K": [0.5, 0.51, 0.53, 0.69], "600 K": [0.53, 0.54, 0.56, 0.7], "900 K": [0.57, 0.57, 0.59, 0.7]}, "seebeck_mass_in_electron_masses": {"300 K": [0.75, 0.75, 0.77, 0.95], "600 K": [0.77, 0.78, 0.79, 0.99], "900 K": [0.81, 0.81, 0.83, 1.0]}, "highest_power_factor_over_relaxation_time_1e10_W_per_m_K2_s": {"300 K": 5.4, "600 K": 15, "900 K": 30}, "doping_at_that_power_factor_per_cm3": {"300 K": 6e+19, "600 K": 2e+20, "900 K": 1e+21}, "seebeck_coefficient_at_that_power_factor_microvolt_per_K": {"300 K": 128, "600 K": 130, "900 K": 87}, "with_a_coefficient_of_at_least_100_microvolt_per_K": {"highest_power_factor_over_relaxation_time_1e10_W_per_m_K2_s": {"900 K": 30}, "doping_at_that_power_factor_per_cm3": {"900 K": 7e+20}, "seebeck_coefficient_at_that_power_factor_microvolt_per_K": {"900 K": 100}}, "gap_of_these_bands_eV": 0.48}, "ground_state": {"method": "r²SCAN+rVV10", "program": "dft", "energy_above_hull_meV_per_atom": 13, "magnetic_order": "none"}, "notes_on_the_results": {"notes": ["The bands are r²SCAN's, corrected by a fit to HSE06's own levels at 34 k-points. Near the edges the fit misses a point that is left out of it by about 5 meV, on average.", "The bands have a gap of 0.48 eV, against a gap of 0.16 eV in r²SCAN with spin–orbit coupling.", "Within 0.3 eV of their top, the valence bands have maxima at Γ (one valley, shared by 2 bands).", "The undoped crystal's own electrons and holes change the coefficient by 10 μV/K or more up to 10¹⁸ per cm³ at 600 K and up to 10¹⁹ at 900 K, and the second set's often at heavier doping and lower temperature too. Those values, of which some even have their sign reversed, hang on the gap, and on giving electrons and holes the same relaxation time.", "The highest power factor is sought among the dopings of 10¹⁷ to 10²¹ per cm³ that give the coefficient the carriers' own sign, and leave the Fermi level within 0.5 eV of the gap. At 900 K it is still rising at one of those limits. At 900 K its coefficient is under 100 μV/K in size, so the carriers' own conduction of heat would leave a poor thermoelectric.", "The remaining notes are on the crystal's structure and ground state.", "In r²SCAN+rVV10, a gap as narrow as this crystal's is often half the real one, or less."]}, "run_times": {"this_property": ["r²SCAN single point, 2 runs (8 atoms): 5 s (32 k-points) and 10 s (128 k-points) on 4 vCPUs (Intel Xeon 6975P-C).", "r²SCAN single point with band energies, 2 runs (8 atoms, 5×5×5 k-mesh): 12 s (bands at 8 k-points) and 26 s (bands at 36 k-points) on 4 vCPUs (Intel Xeon).", "r²SCAN+SOC single point with band energies, 4 runs (8 atoms, 5×5×5 k-mesh): from 15 s (bands at 7 k-points) to 51 s (bands at 24 k-points) on 16 vCPUs, summing to 2.0 min.", "r²SCAN+SOC single point with band energies (8 atoms, 5×5×5 k-mesh, bands at 4 k-points): 39 s on 4 vCPUs (AMD EPYC).", "Gaussian-process model of a hybrid's correction to the bands, 3 runs: 1 to 2 s each on 4 vCPUs (AMD EPYC), summing to 4 s.", "HSE06+SOC single point with band energies, 3 runs (8 atoms, 3×3×3 k-mesh, light settings): from 2.2 min (bands at 9 k-points) to 2.3 min (bands at 12 k-points) on 32 vCPUs (AMD EPYC), summing to 6.7 min.", "BoltzTraP2, band interpolation and Boltzmann transport (8 atoms, 14 bands, 55 irreducible k-points): 5 s on 4 vCPUs (AMD EPYC).", "BoltzTraP2, band interpolation and search for valleys (8 atoms, 14 bands, 55 irreducible k-points): 5 s on 4 vCPUs (AMD EPYC).", "Together these used 4.2 vCPU-hours."]}}